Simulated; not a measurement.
{"formula": "Si2ON2", "space_group": "Cmc2_1", "property": "a dopant's or impurity's charge states, levels and formation energy", "of": {"defect": "Be on Si's site"}, "series": ["Guests on Si's site in Si2ON2 (Cmc2_1)", "Be on Si's site in different crystals"], "results": {"r²SCAN": {"method": {"name": "r²SCAN supercell at one k-point, searched from several starting structures in PBEsol, corrected for its size, and set against HSE06's band edges, with the energies of the states that are stable or nearly so from a larger supercell of 160 atoms", "program": "VASP 6.6.1 for the supercells and the alignment of the band edges, and our DFT code for the host's permittivities, gap in HSE06 and competing phases, with our own scripts for the search, the relaxations and the size correction", "known_error": "As it's run here, against 16 measured levels of s and p elements on a site (12 in Si or Ge), this method was 0.09 eV off on average, or 7% of the gap (34% at worst), where guessing mid-gap is 31% off. That passed our mark. It gave no value for 2 more. The tests of the method as it's run here weren't blind: the calculation, and our rules for which values count, were refined after results on those cases had been seen, though nothing was fitted to them. Localised holes have come out as much as 0.8 eV too deep, which for Zn in Ga₂O₃ was 108% of the measured depth. Formation energies were checked only for 8 interstitial 3d metals in Si, and were 0.43 eV (16%) from measured ones on average, and mostly too low.", "formation_energies": "They are VASP's, all lowered by 0.02 eV, which is our DFT code's difference from it on single points at a charge of −2, each with its own elements. That is because VASP's PAW files here are lighter."}, "values": {"host_band_gap_in_HSE06_eV": 6.62, "stable_charges": [0, -1, -2], "further_charges_may_be_stable": true, "transition_levels": [{"charges": "0/-1", "above_valence_band_eV": null, "below_conduction_band_eV": null}, {"charges": "-1/-2", "rests_on": "the carrier's orbital in the distorted cell without it, which avoids self-interaction", "above_valence_band_eV": 2.65, "below_conduction_band_eV": 3.97, "kind": "hole localised at the defect"}], "formation_energy_with_fermi_level_at_valence_band_top_eV": {"0": 5.22, "-1": 6.29, "-2": 8.94}, "formation_energy_with_fermi_level_in_mid_gap_eV": 2.33, "growth_for_these_energies": {"favours_the_defect": "most", "chemical_potentials_from_elements_at_0_K_eV": {"Be": -2.09, "Si": -1.6}, "in_equilibrium_with": ["N₂ gas at 1000 K and 1 bar", "solid Si₃N₄ from the Materials Project", "solid BeO from the Materials Project"]}, "unpaired_electrons": {"0": 2, "-1": 1, "-2": 0}, "capture_of_a_carrier": {"charge_before": -1, "captures": "electron", "zero_phonon_line_eV": 3.97, "relaxation_energy_eV": 1.03, "mean_phonon_energy_meV": 100, "huang_rhys_factor": 10.3, "classical_barrier_to_nonradiative_capture_eV": 2.09, "emission_peak_if_radiative_eV": 2.94, "emission_width_at_300_K_eV": 0.77}}, "bader_charges": {"method": "Bader's partition of r²SCAN's density in our DFT code, on VASP's structures and spins, in units of e. They are usually much smaller than formal charges.", "by_the_cell's_charge": {"+1": {"guest": 1.74, "atom_that_it_replaces": 3.26, "nearest_neighbours": [{"element": "O", "count": 1, "mean_charge": -1.6, "in_the_perfect_crystal": -1.7}, {"element": "N", "count": 3, "mean_charge": -1.8, "in_the_perfect_crystal": -2.41}]}, "0": {"guest": 1.75, "atom_that_it_replaces": 3.26, "nearest_neighbours": [{"element": "O", "count": 1, "mean_charge": -1.61, "in_the_perfect_crystal": -1.7}, {"element": "N", "count": 3, "mean_charge": -1.99, "in_the_perfect_crystal": -2.41}]}, "−2": {"guest": 1.75, "atom_that_it_replaces": 3.26, "nearest_neighbours": [{"element": "O", "count": 1, "mean_charge": -1.69, "in_the_perfect_crystal": -1.7}, {"element": "N", "count": 3, "mean_charge": -2.4, "in_the_perfect_crystal": -2.41}]}}}, "second_code": {"method": "Our DFT code repeated the stable states in r²SCAN as single points on VASP's structures and spins, with its own PAW files and its own energies of the elements. It then searched each for a lower electronic state, with the spin free and the atoms held. The structures, the band edges, any change in a larger supercell and any hydrogen-like estimate are taken from the first calculation, so those aren't checked. For a localised carrier only the closed shell at its structure was repeated, since its energy is taken from that.", "levels_above_valence_band": {"(−1/−2)": {"VASP_eV": 2.65, "dft_eV": 2.63, "difference_as_percent_of_the_gap": -0.3}}, "formation_energy_from_the_elements_in_mid_gap": {"VASP_eV": 1.86, "dft_eV": 1.84, "difference_as_percent": -1.1}, "search_by_charge": {"+1": "It found no state more than 0.05 eV lower.", "0": "It found no state more than 0.05 eV lower.", "−2": "It found no state more than 0.05 eV lower."}}}, "HSE06": {"method": {"name": "HSE06 supercell at one k-point, with the atoms relaxed from where r²SCAN left them after a search in PBEsol, and corrected for its size, with r²SCAN's changes of energy in a larger supercell of 160 atoms", "program": "Our DFT code, after the semilocal runs in VASP 6.6.1, with our own scripts for the search, the relaxations and the size correction", "known_error": "As it's run here, against 18 measured levels of s and p elements on a site (13 in Si or Ge), this method was 0.08 eV off on average, or 9% of the gap (36% at worst), and mostly too high, where guessing mid-gap is 32% off. That passed our mark. The tests of the method as it's run here weren't blind: the calculation, and our rules for which values count, were refined after results on those cases had been seen, though nothing was fitted to them. It usually binds a localised hole less deeply than the study in r²SCAN does."}, "values": {"host_band_gap_eV": 6.6, "stable_charges": null, "transition_levels": [{"charges": "+1/0", "above_valence_band_eV": null, "below_conduction_band_eV": null}, {"charges": "0/-1", "above_valence_band_eV": 1.34, "below_conduction_band_eV": 5.25}, {"charges": "-1/-2", "above_valence_band_eV": 1.99, "below_conduction_band_eV": 4.6}], "capture_of_a_carrier": {"charge_before": -1, "captures": "electron", "zero_phonon_line_eV": 4.6, "relaxation_energy_eV": 1.09, "mean_phonon_energy_meV": 101, "huang_rhys_factor": 10.8, "classical_barrier_to_nonradiative_capture_eV": 2.83, "emission_peak_if_radiative_eV": 3.51, "emission_width_at_300_K_eV": 0.8}}}, "DD-RSH-CAM": {"method": {"name": "DD-RSH-CAM supercell at one k-point, with the atoms relaxed from where r²SCAN left them after a search in PBEsol, and corrected for its size, with r²SCAN's changes of energy in a larger supercell of 160 atoms", "program": "Our DFT code, after the semilocal runs in VASP 6.6.1, with our own scripts for the search, the relaxations and the size correction", "known_error": "As it's run here, against 16 measured levels of s and p elements on a site (13 in Si or Ge), this method was 0.10 eV off on average, or 10% of the gap (42% at worst), and mostly too high, where guessing mid-gap is 31% off. That passed our mark. It gave no value for 2 more. The tests of the method as it's run here weren't blind: the calculation, and our rules for which values count, were refined after results on those cases had been seen, though nothing was fitted to them. Localised holes have come out over 1 eV too deep, which for Li in MgO is over 150% of the measured depth."}, "values": {"host_band_gap_eV": 8.13, "stable_charges": null, "transition_levels": [{"charges": "+2/+1", "above_valence_band_eV": null, "below_conduction_band_eV": null}, {"charges": "+1/0", "above_valence_band_eV": null, "below_conduction_band_eV": null}, {"charges": "0/-1", "above_valence_band_eV": 2.45, "below_conduction_band_eV": 5.68}, {"charges": "-1/-2", "above_valence_band_eV": 3.16, "below_conduction_band_eV": 4.96}], "capture_of_a_carrier": {"charge_before": -1, "captures": "electron", "zero_phonon_line_eV": 4.96, "relaxation_energy_eV": 1.25, "mean_phonon_energy_meV": 102, "huang_rhys_factor": 12.2, "classical_barrier_to_nonradiative_capture_eV": 2.77, "emission_peak_if_radiative_eV": 3.72, "emission_width_at_300_K_eV": 0.86}}}}, "agreement": "This defect has no settled list of stable charges in HSE06 or DD-RSH-CAM, so the functionals aren't compared on those, or on whether it has donor or acceptor levels. Of the levels that can be compared, (−1/−2) differs most: r²SCAN, HSE06 and DD-RSH-CAM put it 40%, 30% and 39% of the way up their gaps, and differ by 10% of the gap. Levels that aren't settled in r²SCAN, HSE06 and DD-RSH-CAM are left out of this comparison, and may differ more. These results aren't independent: the hybrids start from r²SCAN's structures and spins, or from each other's, and try no other charge, and r²SCAN takes HSE06's band edges.", "formation_energy_from_the_elements_in_mid_gap": {"about": "The guest comes from its element at 0 K, and any atom that it replaces returns to its own, so no compound limits their chemical potentials. The Fermi level is in the middle of HSE06's gap, and each method has its own lowest charge there. The elements have r²SCAN's structures and magnetic orders in each method, but for weak moments and moves worth under 0.05 eV, and any change that r²SCAN found in a larger supercell is added in each. Unless it's noted otherwise, the r²SCAN and rev-vdW-DF2 values are VASP's, shifted by our DFT code's difference from it on single points in r²SCAN. The HSE06 value comes from the same code and supercells as its levels, with no dispersion forces. The rev-vdW-DF2 value comes from single points in VASP on r²SCAN's structures and spins, at each charge within 0.5 eV of the lowest in r²SCAN. HSE06's and rev-vdW-DF2's formation energies haven't been checked against measurements.", "r²SCAN": {"program": "VASP, shifted towards our DFT code", "charge": -2, "energy_eV": 1.84}, "HSE06": {"program": "our DFT code", "charge": -2, "energy_eV": 1.84, "by_charge_with_fermi_level_at_valence_band_top_eV": {"0": 5.1, "−1": 6.45, "−2": 8.44}}, "rev-vdW-DF2": {"program": "VASP, shifted towards our DFT code", "charge": -2, "energy_eV": 1.38}, "agreement": {"on_the_sign": "they agree", "spread_eV": 0.46, "spread_as_percent_of_the_mean_size": 27}}, "explaining_quantities": {"about": "These are for the first supercell, and the charges that came out stable, except those whose energy is only an estimate. Each functional relaxes from the last one's structure, and stops once it's predicted to gain under 8 meV more (16 in r²SCAN, after its first step), so distances may be a few hundredths of an Å off its own minimum, or still the last one's. One k-point can split bonds that should be equal, by as much as 6% for a soft centre in a narrow gap, and so a splitting of that size doesn't show a real distortion. A guest's move off its site may be false too. Orbitals are Kohn–Sham ones at the supercell's one k-point, which misses the band edges, and count from that functional's own valence-band top with no correction for the cell's charge, so they aren't transition levels. The nearest atoms needn't all be bonded.", "host_band_edges_on_r²SCAN's_structure_with_the_mean_potentials_aligned": {"r²SCAN": {"valence_band_top_eV": 0.0, "conduction_band_bottom_eV": 5.63}, "HSE06": {"valence_band_top_eV": -0.72, "conduction_band_bottom_eV": 5.9}}, "host_static_permittivity_in_r²SCAN_principal_values": [5.4, 6.1, 6.5], "r²SCAN": {"moments_and_shares": "within VASP's atomic spheres", "nearest_atoms_of_the_replaced_atom_Å": {"O": [1.62], "N": [1.72, 1.72, 1.73]}, "by_charge": {"+1": {"is_settled": false, "nearest_atoms_Å": {"O": [1.55], "N": [1.73, 1.73, 1.74]}, "guest_off_its_site_Å": 0.03, "largest_move_of_a_host_atom_Å": 0.11, "the_cell's_moment_μB": 3, "moment_on_the_guest_μB": -0.04, "highest_filled_orbital": {"eV": -0.14, "percent_on_the_guest": 0}, "lowest_empty_orbital": {"eV": 0.33, "percent_on_the_guest": 0}}, "0": {"nearest_atoms_Å": {"O": [1.55], "N": [1.7, 1.74, 1.75]}, "guest_off_its_site_Å": 0.04, "largest_move_of_a_host_atom_Å": 0.09, "the_cell's_moment_μB": 2, "moment_on_the_guest_μB": -0.03, "highest_filled_orbital": {"eV": 0.16, "percent_on_the_guest": 0}, "lowest_empty_orbital": {"eV": 0.6, "percent_on_the_guest": 0}}, "-1": {"nearest_atoms_Å": {"O": [1.57], "N": [1.7, 1.71, 1.8]}, "guest_off_its_site_Å": 0.09, "largest_move_of_a_host_atom_Å": 0.1, "percent_of_the_trapped_carrier_on_the_guest": 0}, "-2": {"no_atom_moved_in_this_functional": true, "nearest_atoms_Å": {"O": [1.59], "N": [1.73, 1.73, 1.74]}, "guest_off_its_site_Å": 0.02, "largest_move_of_a_host_atom_Å": 0.11, "the_cell's_moment_μB": 0, "highest_filled_orbital": {"eV": 0.78, "percent_on_the_guest": 0}, "lowest_empty_orbital": {"eV": 6.26, "percent_on_the_guest": 0}}}}, "HSE06": {"moments_and_shares": "Hirshfeld's and Voronoi's, in our DFT code", "nearest_atoms_of_the_replaced_atom_Å": {"O": [1.62], "N": [1.72, 1.72, 1.73]}, "by_charge": {"+1": {"is_settled": false, "nearest_atoms_Å": {"O": [1.53], "N": [1.73, 1.74, 1.75]}, "guest_off_its_site_Å": 0.03, "largest_move_of_a_host_atom_Å": 0.09, "the_cell's_moment_μB": 3, "moment_on_the_guest_μB": 0.06, "highest_filled_orbital": {"eV": -0.14, "percent_on_the_guest": 0}, "lowest_empty_orbital": {"eV": 1.33, "percent_on_the_guest": 3}}, "0": {"is_settled": false, "nearest_atoms_Å": {"O": [1.53], "N": [1.67, 1.78, 1.78]}, "guest_off_its_site_Å": 0.09, "largest_move_of_a_host_atom_Å": 0.09, "the_cell's_moment_μB": 2, "moment_on_the_guest_μB": 0.04, "highest_filled_orbital": {"eV": 0.12, "percent_on_the_guest": 2}, "lowest_empty_orbital": {"eV": 1.8, "percent_on_the_guest": 1}}, "-1": {"is_settled": false, "nearest_atoms_Å": {"O": [1.56], "N": [1.7, 1.71, 1.82]}, "guest_off_its_site_Å": 0.1, "largest_move_of_a_host_atom_Å": 0.1, "the_cell's_moment_μB": 1, "moment_on_the_guest_μB": 0.02, "highest_filled_orbital": {"eV": 0.43, "percent_on_the_guest": 1}, "lowest_empty_orbital": {"eV": 2.01, "percent_on_the_guest": 1}}, "-2": {"is_settled": false, "nearest_atoms_Å": {"O": [1.59], "N": [1.74, 1.74, 1.75]}, "guest_off_its_site_Å": 0.02, "largest_move_of_a_host_atom_Å": 0.1, "the_cell's_moment_μB": 0, "highest_filled_orbital": {"eV": 0.77, "percent_on_the_guest": 1}, "lowest_empty_orbital": {"eV": 7.22, "percent_on_the_guest": 0}}}}, "DD-RSH-CAM": {"moments_and_shares": "Hirshfeld's and Voronoi's, in our DFT code", "nearest_atoms_of_the_replaced_atom_Å": {"O": [1.61], "N": [1.72, 1.72, 1.73]}, "by_charge": {"+2": {"is_settled": false, "nearest_atoms_Å": {"O": [1.45], "N": [1.56, 1.83, 2.42]}, "guest_off_its_site_Å": 0.62, "largest_move_of_a_host_atom_Å": 1.33, "the_cell's_moment_μB": 0, "highest_filled_orbital": {"eV": -0.02, "percent_on_the_guest": 0}, "lowest_empty_orbital": {"eV": 4.12, "percent_on_the_guest": 3}}, "+1": {"is_settled": false, "nearest_atoms_Å": {"O": [1.51], "N": [1.75, 1.76, 1.77]}, "guest_off_its_site_Å": 0.07, "largest_move_of_a_host_atom_Å": 0.08, "the_cell's_moment_μB": 3, "moment_on_the_guest_μB": 0.07, "highest_filled_orbital": {"eV": -0.17, "percent_on_the_guest": 0}, "lowest_empty_orbital": {"eV": 3.37, "percent_on_the_guest": 3}}, "0": {"is_settled": false, "nearest_atoms_Å": {"O": [1.53], "N": [1.68, 1.79, 1.79]}, "guest_off_its_site_Å": 0.11, "largest_move_of_a_host_atom_Å": 0.07, "the_cell's_moment_μB": 2, "moment_on_the_guest_μB": 0.04, "highest_filled_orbital": {"eV": 0.17, "percent_on_the_guest": 2}, "lowest_empty_orbital": {"eV": 3.91, "percent_on_the_guest": 2}}, "-1": {"is_settled": false, "nearest_atoms_Å": {"O": [1.55], "N": [1.71, 1.72, 1.85]}, "guest_off_its_site_Å": 0.12, "largest_move_of_a_host_atom_Å": 0.08, "the_cell's_moment_μB": 1, "moment_on_the_guest_μB": 0.02, "highest_filled_orbital": {"eV": 0.45, "percent_on_the_guest": 1}, "lowest_empty_orbital": {"eV": 4.3, "percent_on_the_guest": 1}}, "-2": {"is_settled": false, "nearest_atoms_Å": {"O": [1.58], "N": [1.74, 1.74, 1.75]}, "guest_off_its_site_Å": 0.03, "largest_move_of_a_host_atom_Å": 0.08, "the_cell's_moment_μB": 0, "highest_filled_orbital": {"eV": 0.82, "percent_on_the_guest": 1}, "lowest_empty_orbital": {"eV": 8.78, "percent_on_the_guest": 0}}}}}, "structure": {"host": {"relaxed_in": "r²SCAN", "relaxed_by": "our DFT code", "cell": {"a": 8.885, "b": 5.501, "c": 4.856}, "sites": [["Si", "8b", 0.1768, 0.1507, 0], ["O", "4a", 0, 0.2111, 0.0515], ["N", "8b", 0.2182, 0.1241, 0.6551]], "starting_structure": "a measured one from the Crystallography Open Database"}, "defect_in_r²SCAN": {"supercell_vectors_Å": [[8.885, -5.501, 0.0], [-8.885, -5.501, 0.0], [0.0, -5.501, -9.712]], "the_16_nearest_atoms_from_the_guest_by_charge_Å": {"+1, not settled": [["O", -1.51, 0.28, 0.2], ["N", 0.43, -0.15, -1.67], ["N", 0.47, -1.48, 0.77], ["N", 0.91, 1.27, 0.76], ["Si", 0.0, -1.63, 2.44], ["Si", -0.03, -1.66, -2.45], ["Si", 1.28, 1.13, 2.47], ["Si", 1.31, 1.15, -2.46], ["Si", -3.07, 0.03, -0.02], ["Si", 1.33, -2.77, -0.02], ["Si", 1.29, 2.81, -0.03], ["N", 0.36, -0.12, 3.19], ["N", 0.9, 2.63, -1.69], ["O", -1.59, -1.92, -2.19], ["N", 0.91, -2.87, -1.68], ["O", -1.57, -1.97, 2.57]], "0": [["O", -1.52, 0.24, 0.16], ["N", 0.94, 1.22, 0.73], ["N", 0.46, -1.5, 0.73], ["N", 0.43, -0.18, -1.69], ["Si", 0.03, -1.65, 2.39], ["Si", 1.31, 1.08, 2.38], ["Si", 0.0, -1.7, -2.47], ["Si", 1.31, 2.71, -0.02], ["Si", 1.33, 1.11, -2.47], ["Si", -3.07, -0.01, -0.04], ["Si", 1.34, -2.78, -0.02], ["N", 0.4, -0.16, 3.17], ["N", 0.93, 2.59, -1.71], ["O", -1.57, -1.96, -2.23], ["N", 0.94, -2.9, -1.7], ["O", -1.54, -2.0, 2.58]], "-1": [["O", -1.48, 0.41, 0.33], ["N", 0.41, -0.08, -1.65], ["N", 0.45, -1.45, 0.79], ["N", 0.95, 1.31, 0.79], ["Si", 0.07, -1.56, -2.36], ["Si", 0.06, -1.58, 2.41], ["Si", 1.31, 1.12, -2.37], ["Si", 1.34, -2.65, 0.05], ["Si", -2.99, 0.09, 0.04], ["Si", 1.33, 1.14, 2.48], ["Si", 1.35, 2.83, 0.01], ["N", 0.42, -0.09, 3.23], ["N", 0.98, 2.68, -1.65], ["O", -1.51, -1.97, -2.18], ["N", 0.99, -2.84, -1.64], ["O", -1.52, -1.91, 2.72]], "-2": [["O", -1.52, 0.34, 0.28], ["N", 0.34, -0.15, -1.69], ["N", 0.99, 1.21, 0.74], ["N", 0.38, -1.52, 0.75], ["Si", 0.02, -1.64, 2.37], ["Si", 0.02, -1.62, -2.4], ["Si", 1.26, 1.05, -2.39], ["Si", 1.3, 1.07, 2.37], ["Si", 1.3, 2.68, 0.01], ["Si", 1.28, -2.72, 0.01], ["Si", -3.03, 0.01, 0.01], ["N", 0.41, -0.16, 3.19], ["N", 0.95, 2.6, -1.68], ["O", -1.56, -2.05, -2.24], ["N", 0.94, -2.9, -1.67], ["O", -1.55, -1.96, 2.72]]}}}, "notes": {"on all the methods": ["Charges from +2 to −2 were calculated, in a supercell of 80 atoms whose images lie 10.4 Å apart. There, at one mean-value k-point, away from Γ, VASP relaxed 57 defect structures with PBEsol, and then, with r²SCAN, the best at each charge that the defect held. A relaxation stops, often at its first step in the second functional, once it is predicted to gain under 4 meV more in the first or 8 meV in the second (16 after its first step), and that gain is counted. One that runs out of steps may have up to 50 meV left. The size correction (after Kumagai and Oba) uses a static permittivity of 5.4 to 6.5 by axis. Of the structures in PBEsol, 16 began from random distortions, at charges of +1, 0, −1 and −2. Where PBEsol left other forms near the best there, the lowest few were relaxed in r²SCAN too. Last, four in PBEsol began from the best structure of a nearby charge. That stage found no clearly lower state that is counted.", "Only the nearest neighbours are listed, so longer bonds may be left out.", "Every value leaves out spin–orbit coupling, which in r²SCAN hardly changes the host's gap.", "The host was relaxed with its symmetry kept. On a coarser k-mesh that both codes took, VASP's gap with the supercell's PAW files differs from our DFT code's in HSE06 by +0.005 eV (+0.1%), and in DD-RSH-CAM by +0.015 eV (+0.2%).", "DD-RSH-CAM's share of exact exchange comes from the electronic permittivity in r²SCAN, and wasn't made self-consistent. Fitted to the screening in the random-phase approximation on r²SCAN's bands, its inverse range is 1.41 Å⁻¹.", "The search can still miss a lower structure. In 91 settled defects of a random sample, twelve further random starting structures at each charge that they held lowered the least energy at some Fermi level by over 0.1 eV in 11, in r²SCAN's first supercell. The median of those falls was 0.4 eV (17% of the gap), and the largest 1.9 eV. Counting unstable charges too, 27 of 424 states fell by over 0.1 eV. This record's values include no such further random structures.", "To scale any error here, 0.1 eV is 1.5% of this crystal's gap in HSE06. The tests and other runs of ours that the methods' notes cite mostly used earlier builds of the programs."], "on r²SCAN": ["Aligned by the mean electrostatic potential, HSE06's valence-band top lies 0.72 eV below r²SCAN's, and its conduction-band bottom 0.27 eV above r²SCAN's, whose gap is 5.63 eV with the supercell's settings. Unless it is said below, a deep level stays put while those edges move, so its depth changes by that edge's shift.", "With r²SCAN, VASP also relaxed the states that are stable or nearly so in a larger supercell, of 160 atoms whose images lie 13.2 Å apart, and corrected them likewise. That changed their energies by −0.05 eV at +1, −0.03 eV at 0, +0.02 eV at −1 with the hole trapped and −0.06 eV at −2. The results include those changes, while the structures and the relaxation that follows a capture are the first cell's. Any other charge takes the change of the nearest one that was repeated without a trapped carrier. Counting from the valence-band top, the first cell alone gave (+1/0) at 0.63 eV; (0/−1) unsettled at 1.02 eV; (−1/−2) at 2.73 eV. Not all of that is settled.", "The level (0/−1) isn't settled, since if the localised hole comes out too deep, it comes out too near the valence band. The crossing (0/−2) doesn't depend on that, and lies 1.86 eV above the valence-band top. At the level (−1/−2) the hole is localised on a single N (one with 1 Be and 2 Si neighbours). Its energy is taken from the orbital that it empties, in the distorted cell with that orbital filled, since r²SCAN would spread it out, and moves with the valence-band top from r²SCAN to HSE06.", "At a charge of −2, it has 1 O at 1.59 Å and 3 N at 1.73 Å, where Si had 1 O at 1.62 Å and 3 N at 1.72 Å. At a charge of 0, with two unpaired electrons and 57% of the atoms' spin on two N, it has 1 O at 1.55 Å and 3 N at 1.70 to 1.75 Å, where Si had 1 O at 1.62 Å and 3 N at 1.72 Å. At a charge of +1, with three unpaired electrons and 68% of the atoms' spin on three N, it has 1 O at 1.55 Å and 3 N at 1.74 Å, where Si had 1 O at 1.62 Å and 3 N at 1.72 Å. At a charge of −1 the defect has the localised hole. 75% of its orbital is on one N. The N's 2 bonds to Si, of 1.67 Å, lengthen by 0.08 Å, and its bond to Be, of 1.73 Å, lengthens by 0.08 Å. Farther out, two O at 2.74 to 2.78 Å move most, by 0.13 Å.", "At a charge of +2 it or the atoms near it can rearrange, but the best such structure that was found misses being stable by 0.80 eV where it comes nearest: it has 1 O at 1.46 Å and 2 N at 1.56 to 1.79 Å, where Si had 1 O at 1.62 Å and 3 N at 1.72 Å (of which 1 N is now 2.45 Å away), and lies 0.6 Å off the site, and one N atom has moved 1.3 Å off its site, and two N have formed a bond of 1.27 Å.", "At a charge of −1 the defect can capture an electron from the conduction-band bottom, which frees 3.97 eV. The atoms then move, by 1.3 amu^½ Å in mass-weighted distance, and give 1.03 eV to phonons, so the emission peaks at 2.94 eV. Of that relaxation, 0.30 eV is the correction for the cell's size, mostly for the ions' polarisation beyond it. The motion and its forces are only those within the cell. By the forces that set off that motion, the phonons' mean energy is 100 meV, and so the Huang–Rhys factor is 10. That makes the band 0.76 eV wide at half its height in the cold, and 0.77 eV at 300 K. The two states' parabolas cross 2.1 eV up, which is the classical barrier to capture without light. Any error in HSE06's gap passes into these energies. Stiff modes rule the phonons' mean energy, so the Huang–Rhys factor is a lower bound. The electron is taken from its band's edge, though by this method it first traps itself in this crystal, by perhaps 0.17 eV, which would lower the zero-phonon line by as much. In our tests of an earlier version of this method in GaN, emission peaks were 0.15 to 0.9 eV too low, or 4 to 26% of its gap.", "The spin isn't settled, since in the first supercell, with one unpaired electron the charge of +1 lies only about 0.01 eV higher than with three.", "At a charge of +1, but for the move of the valence-band top to HSE06's, holes are bound hardly more deeply than in the perfect crystal, if at all, and may lie on the host. So that charge isn't counted. By this method a hole also traps itself in the perfect crystal, by 0.26 eV, so no more than the rest of its depth binds it to the defect. Whether a charge more positive than 0 is stable isn't known, since that turns on an energy that this method can't give.", "These numbers aren't settled, and are only for information. With the Fermi level at the valence-band top, the formation energy came out at 5.37 eV at a charge of +2 and 4.57 eV at +1. Counted from the valence-band top, the runs put the level (+1/0) at 0.65 eV and the level (0/−1) at 1.07 eV.", "N₂ and O₂ are taken as no richer than at 1000 K and 1 bar, and all else is at 0 K. With the Fermi level less than 2.14 eV below the conduction-band bottom its energy is below zero, so it would form until it had pushed the Fermi level back.", "The size correction reaches 1.6 eV in the first supercell, so the energy at a charge of −2 is less sure. The charge −1 may not be stable, since its hole moves with a band edge that may lie far beyond HSE06's. HSE06 often makes so wide a gap too narrow, by a few tenths of an eV or, in the widest, by over 2 eV, so levels may lie further from one edge or both than is given, and one just inside the true gap may be missed. The edges' error also passes into the formation energies of charged states, and of those with a shallow or localised carrier.", "The chemical potentials rest on energies at 0 K in r²SCAN, by our DFT code, of the elements, the host and any competing phases, each relaxed within its symmetry and searched for lower magnetic states in small cells. Those phases were picked from lists of known and predicted crystals by earlier calculations and learned potentials' estimates, so one may have been missed. Unmeasured cells that seem to be only the host with a little of the guest weren't counted.", "Between the charges +1 and 0 this Be's Bader charge changes by only 0.01 e, so the carriers that make that difference probably lie mostly on the host's atoms.", "Between the charges 0 and −2 this Be's Bader charge changes by only 0.01 e, so the carriers that make that difference probably lie mostly on the host's atoms."], "on HSE06": ["Our DFT code then relaxed the perfect cell and seven of the defect's structures in HSE06, on the same lattice. The perfect cell's atoms hardly moved. The valence-band top and the gap of 6.60 eV are HSE06's by our DFT code for the crystal's own cell, whose atoms were relaxed likewise, but on a k-mesh and with its symmetry kept. That narrowed the gap by 0.02 eV.", "The study in r²SCAN has these doubts. At a charge of +1, but for the move of the valence-band top to HSE06's, holes are bound hardly more deeply than in the perfect crystal, if at all, and may lie on the host. So that charge isn't counted. By this method a hole also traps itself in the perfect crystal, by 0.26 eV, so no more than the rest of its depth binds it to the defect. Whether a charge more positive than 0 is stable isn't known, since that turns on an energy that this method can't give. The hybrid started only from its structures, so a level beside a charge of +1 isn't settled here either.", "At each structure's end our DFT code searched for a lower electronic state, with the net spin free. The atoms were held in that search, so it can miss a state that is lower only once they have moved. For the states that count it found none more than 0.03 eV lower.", "With r²SCAN, VASP also relaxed the states that are stable or nearly so in a larger supercell, of 160 atoms whose images lie 13.2 Å apart, and corrected them likewise. That changed their energies by −0.05 eV at +1, −0.03 eV at 0, +0.02 eV at −1 and −0.06 eV at −2. HSE06 wasn't run in that cell, and its energies at those charges are given the same changes. Any other charge takes the change of the nearest one that was repeated without a trapped carrier. Where its own hole is spread and not trapped, that state takes the change of the one without it.", "As the Fermi level rises through the gap, the defect's charge seems to go from +1 to 0, then −1, then −2. (+1/0) isn't settled, and came out 0.48 eV above the valence-band top and 6.11 eV below the conduction-band bottom. (0/−1) lies 1.34 eV above the valence-band top and 5.25 eV below the conduction-band bottom. (−1/−2) lies 1.99 eV above the valence-band top and 4.60 eV below the conduction-band bottom.", "Counting from the valence-band top, the study from r²SCAN's energies, in HSE06's gap of 6.62 eV on r²SCAN's structure, has (+1/0) at 0.65 eV; (0/−1) unsettled at 1.07 eV; (−1/−2) at 2.65 eV. That study's energy at a charge of −1 isn't plain r²SCAN's, whose self-interaction tends to spread a carrier. The trapped hole's energy is taken from its orbital, as calculated in the same structure without that carrier. Not all of that study's levels are settled.", "At a charge of −2, it has 1 O at 1.59 Å and 3 N at 1.74 Å, where Si had 1 O at 1.62 Å and 3 N at 1.72 Å. At a charge of −1, with one unpaired electron and 70% of the atoms' spin on one N, it has 1 O at 1.56 Å and 3 N at 1.70 to 1.82 Å, where Si had 1 O at 1.62 Å and 3 N at 1.72 Å. At a charge of 0, with two unpaired electrons and 71% of the atoms' spin on two N, it has 1 O at 1.53 Å and 3 N at 1.67 to 1.78 Å, where Si had 1 O at 1.62 Å and 3 N at 1.72 Å. At a charge of +1, with three unpaired electrons and 72% of the atoms' spin on three N, it has 1 O at 1.53 Å and 3 N at 1.74 Å, where Si had 1 O at 1.62 Å and 3 N at 1.72 Å.", "At a charge of +2 it can rearrange, but the best such structure that was found misses being stable by 0.23 eV where it comes nearest: it has 1 O at 1.46 Å and 2 N at 1.56 to 1.81 Å, where Si had 1 O at 1.62 Å and 3 N at 1.72 Å (of which 1 N is now 2.44 Å away), and lies 0.6 Å off the site, and one N atom has moved 1.3 Å off its site, and two N have formed a bond of 1.25 Å.", "The defect's own relaxation in HSE06 gained 0.05 eV at +2, 0.04 eV at +1, 0.09 eV at 0, 0.01 eV at −1 and 0.01 eV at −2. With self-interaction taken out, the study in r²SCAN traps a hole 2.65 eV from the valence-band top, at a charge of −1. Methods can differ by half an eV or more on such a carrier, even on one structure.", "At a charge of −1 the defect can capture an electron from the conduction-band bottom, which frees 4.60 eV. The atoms then move, by 1.2 amu^½ Å in mass-weighted distance, and give 1.09 eV to phonons, so the emission peaks at 3.51 eV. Of that relaxation, 0.30 eV is the correction for the cell's size, mostly for the ions' polarisation beyond it. The motion and its forces are only those within the cell. By the forces that set off that motion, the phonons' mean energy is 101 meV, and so the Huang–Rhys factor is 11. That makes the band 0.78 eV wide at half its height in the cold, and 0.80 eV at 300 K. The two states' parabolas cross 2.8 eV up, which is the classical barrier to capture without light. Any error in HSE06's gap passes into these energies. Stiff modes rule the phonons' mean energy, so the Huang–Rhys factor is a lower bound. This hybrid's light, as it's calculated here, wasn't checked against measurement.", "HSE06 often makes so wide a gap too narrow, by a few tenths of an eV or, in the widest, by over 2 eV, so levels may lie further from one edge or both than is given, and one just inside the true gap may be missed.", "The search can miss holes that are trapped on separate anions, and the hybrid was given a further start for them only where its notes say so, on one choice of atoms. So a state with several holes may lie lower than any here, by some tenths of an eV or more, which would move or add levels on the valence band's side."], "on DD-RSH-CAM": ["Our DFT code then relaxed the perfect cell and seven of the defect's structures in DD-RSH-CAM, on the same lattice. The perfect cell's atoms moved by up to 0.09 Å, which gained 0.27 eV, and the defect's structures were given the same moves beforehand. The valence-band top and the gap of 8.13 eV are DD-RSH-CAM's by our DFT code for the crystal's own cell, whose atoms were relaxed likewise, but on a k-mesh and with its symmetry kept. That narrowed the gap by 0.09 eV. DD-RSH-CAM's share of exact exchange falls from 100% at short range to 31% at long range, which is the inverse of the crystal's electronic permittivity, and is half way between at 0.3 Å.", "The study in r²SCAN has these doubts. At a charge of +1, but for the move of the valence-band top to HSE06's, holes are bound hardly more deeply than in the perfect crystal, if at all, and may lie on the host. So that charge isn't counted. By this method a hole also traps itself in the perfect crystal, by 0.26 eV, so no more than the rest of its depth binds it to the defect. Whether a charge more positive than 0 is stable isn't known, since that turns on an energy that this method can't give. The hybrid started only from its structures, so a level beside a charge of +1 isn't settled here either.", "At each structure's end our DFT code searched for a lower electronic state, with the net spin free. The atoms were held in that search, so it can miss a state that is lower only once they have moved. For the states that count it found none more than 0.03 eV lower.", "With r²SCAN, VASP also relaxed the states that are stable or nearly so in a larger supercell, of 160 atoms whose images lie 13.2 Å apart, and corrected them likewise. That changed their energies by −0.05 eV at +1, −0.03 eV at 0, +0.02 eV at −1 and −0.06 eV at −2. DD-RSH-CAM wasn't run in that cell, and its energies at those charges are given the same changes. Any other charge takes the change of the nearest one that was repeated without a trapped carrier. Where its own hole is spread and not trapped, that state takes the change of the one without it.", "As the Fermi level rises through the gap, the defect's charge seems to go from +2 to +1, then 0, then −1, then −2. (+2/+1) isn't settled, and came out 0.24 eV above the valence-band top and 7.89 eV below the conduction-band bottom. (+1/0) isn't settled, and came out 1.60 eV above the valence-band top and 6.52 eV below the conduction-band bottom. (0/−1) lies 2.45 eV above the valence-band top and 5.68 eV below the conduction-band bottom. (−1/−2) lies 3.16 eV above the valence-band top and 4.96 eV below the conduction-band bottom.", "Counting from the valence-band top, the study from r²SCAN's energies, in HSE06's gap of 6.6 eV, has (+1/0) at 0.65 eV; (0/−1) unsettled at 1.07 eV; (−1/−2) at 2.65 eV. That puts (+1/0) 5.97 eV and (−1/−2) 3.97 eV below HSE06's conduction-band bottom. That study's energy at a charge of −1 isn't plain r²SCAN's, whose self-interaction tends to spread a carrier. The trapped hole's energy is taken from its orbital, as calculated in the same structure without that carrier. Not all of that study's levels are settled.", "At a charge of −2, it has 1 O at 1.58 Å and 3 N at 1.74 Å, where Si had 1 O at 1.61 Å and 3 N at 1.72 Å. At a charge of −1, with one unpaired electron and 76% of the atoms' spin on one N, it has 1 O at 1.55 Å and 3 N at 1.71 to 1.85 Å, where Si had 1 O at 1.61 Å and 3 N at 1.72 Å. At a charge of 0, with two unpaired electrons and 76% of the atoms' spin on two N, it has 1 O at 1.53 Å and 3 N at 1.68 to 1.79 Å, where Si had 1 O at 1.61 Å and 3 N at 1.72 Å. At a charge of +1, with three unpaired electrons and 77% of the atoms' spin on three N, it has 1 O at 1.51 Å and 3 N at 1.76 Å, where Si had 1 O at 1.61 Å and 3 N at 1.72 Å. At a charge of +2, it has 1 O at 1.45 Å and 2 N at 1.56 to 1.83 Å, where Si had 1 O at 1.61 Å and 3 N at 1.72 Å (of which 1 N is now 2.42 Å away), and lies 0.6 Å off the site, and one N atom has moved 1.3 Å off its site, and two N have formed a bond of 1.23 Å.", "The defect's own relaxation in DD-RSH-CAM gained 0.21 eV at +2, 0.11 eV at +1, 0.24 eV at 0, 0.04 eV at −1 and 0.03 eV at −2. With self-interaction taken out, the study in r²SCAN traps a hole 2.65 eV from the valence-band top, at a charge of −1. Methods can differ by half an eV or more on such a carrier, even on one structure.", "At a charge of −1 the defect can capture an electron from the conduction-band bottom, which frees 4.96 eV. The atoms then move, by 1.2 amu^½ Å in mass-weighted distance, and give 1.25 eV to phonons, so the emission peaks at 3.72 eV. Of that relaxation, 0.30 eV is the correction for the cell's size, mostly for the ions' polarisation beyond it. The motion and its forces are only those within the cell. By the forces that set off that motion, the phonons' mean energy is 102 meV, and so the Huang–Rhys factor is 12. That makes the band 0.84 eV wide at half its height in the cold, and 0.86 eV at 300 K. The two states' parabolas cross 2.8 eV up, which is the classical barrier to capture without light. Any error in DD-RSH-CAM's gap passes into these energies. Stiff modes rule the phonons' mean energy, so the Huang–Rhys factor is a lower bound. This hybrid's light, as it's calculated here, wasn't checked against measurement.", "That near the valence-band top, and at so high a charge, (+2/+1) may not lie in the gap at all, given the error of the correction for the cell's size.", "In our tests on oxides of Zn, Cd or main-group metals, DD-RSH-CAM's gap was usually wider than the measured one, in nine of them by 0.7 eV on average. So this gap may be too wide, and levels may lie nearer one edge or both than is given.", "The search can miss holes that are trapped on separate anions, and the hybrid was given a further start for them only where its notes say so, on one choice of atoms. So a state with several holes may lie lower than any here, by some tenths of an eV or more, which would move or add levels on the valence band's side.", "This Be has no valence electron left to give once the defect's charge is −2, so at +2 the further holes are on the host's atoms."]}, "run_times": ["HSE06 single point, with a search for lower states, in our DFT code (80 atoms): 199 s on 8 vCPUs (AMD EPYC).", "HSE06 relaxation, with a search for lower states, in our DFT code (80 atoms): 94 s on 8 vCPUs (AMD EPYC).", "HSE06 band edges of the host in our DFT code (10 atoms): 11 s on 16 vCPUs (AMD EPYC).", "HSE06 relaxation of the host's own cell in our DFT code (10 atoms): 100 s on 8 vCPUs (Intel Xeon).", "HSE06 band edges of the host in our DFT code (10 atoms): 27 s on 8 vCPUs (Intel Xeon).", "HSE06 relaxation, with a search for lower states, in our DFT code, 7 runs (80 atoms): 15 to 35 s each on one H200.", "DD-RSH-CAM single point, with a search for lower states, in our DFT code (80 atoms): 254 s on 8 vCPUs (AMD EPYC).", "DD-RSH-CAM relaxation, with a search for lower states, in our DFT code (80 atoms): 207 s on 8 vCPUs (AMD EPYC).", "DD-RSH-CAM band edges of the host in our DFT code (10 atoms): 16 s on 16 vCPUs (AMD EPYC).", "DD-RSH-CAM relaxation of the host's own cell in our DFT code (10 atoms): 52 s on 8 vCPUs (AMD EPYC).", "DD-RSH-CAM band edges of the host in our DFT code (10 atoms): 79 s on 8 vCPUs (Intel Xeon).", "DD-RSH-CAM relaxation, with a search for lower states, in our DFT code, 7 runs (80 atoms): 19 to 47 s each on one H200.", "HSE06 single point, with a search for lower states, in our DFT code (80 atoms): 10 s on one H200.", "DD-RSH-CAM single point, with a search for lower states, in our DFT code (80 atoms): 11 s on one H200.", "HSE06 single point of a reference in our DFT code, 2 runs (2 atoms): 10 to 11 s each on 8 vCPUs (AMD EPYC).", "r²SCAN single point, with a search for lower states, in our DFT code, 5 runs (80 atoms): 35 to 292 s each on 8 vCPUs (AMD EPYC, Intel Xeon).", "r²SCAN single point of a reference in our DFT code, 2 runs (2 atoms): 3 s each on 8 vCPUs (AMD EPYC)."]}